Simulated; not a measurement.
{"step": "WBr5* + SiCl3* → WBr4* + SiBrCl3*", "face": "tetragonal WSi₂(112)", "about": "Part of a network of reactions for the thermal atomic layer deposition of WSi2 on itself. The slab was cut from the crystal at rev-vdW-DF2's lattice (a = 3.226, c = 7.858 Å), and is 8.4 Å thick, with its lowest 57% of atoms held and Si outermost. In rev-vdW-DF2 it had the lowest surface energy of 19 endings of 9 low-index faces that aren't polar, each in its smallest cell, at chemical potentials midway between those of the film's equilibria with its two neighbouring solids. In rev-vdW-DF2's tests of this slab with Cl, CO and an adatom, a finer k-mesh than the energies' moved an energy of adsorption by up to 0.005 eV (0.3%), a wider cell (where the site was the same) by 0.04 eV (2.4%), and more held layers by 0.09 eV (5.5%), where the percentages are of those energies' mean size. Its outer atoms shift off their symmetric places, in patterns that lie within 0.02 eV a cell of one another. The film is taken to be this form of the crystal, though it may grow in another, or be amorphous.", "method": "Plane-wave PAW DFT in our DFT code. rev-vdW-DF2 made the structures and vibrations, from starts that learned potentials proposed, and r²SCAN+rVV10, optB88-vdW and RPBE are single points on those structures. optB88-vdW is close kin to rev-vdW-DF2, so their agreement shows little, and RPBE has no dispersion, so it binds large fragments too weakly. A star marks what is adsorbed. Each fragment is alone in its cell on a clean face, where a film that grows is crowded and rough. Energies are electronic, with no zero-point energy unless they say so. The slab is W32Si80, with its lowest 64 atoms held, in a cell of 1.66 nm² by 25 Å, with a dipole correction. Its k-mesh is 2×2 shifted for structures and 3×3 shifted for energies, which are extrapolated from a Gaussian smearing of 0.2 eV. Each energy had a search for lower electronic states. rev-vdW-DF2's also tested for a magnet, and the other methods have spin only where it found one. Wavenumbers are with the slab held still, so by the reduced mass the stretch of a bond to one of its atoms is too low, by up to about half where that atom is much the lighter. Reactants and products are each at their lowest found, and apart, from runs that aren't among those timed here. For a metal complex that any cycle doses, a whole silane, H2, O2, O3 and N2O, that is only among the forms in which it lands from the gas. Atoms count as bonded within 1.22 times the sum of their covalent radii plus 0.1 Å, and hollows of different stacking aren't told apart.", "search": "The learned potential PET-MAD began 36 scans and 80 guesses with the bonds half made, and refined the lowest, which it also tried at 24 other places. Another learned potential climbed from 32 copies of the lowest tops. DFT tried 2 of the lowest paths, and a lower one may exist. Moves between sites and conformers are taken to be faster than the step. One calculator jumped between all these structures, which is the likely cause of any warning on its trajectory's energy.", "known_errors": ["Against 15 barriers of small molecules on Ru, Rh, Ir and NiAl, derived from measurements (three are those of functionals that match molecular beams, one of them RPBE), the mean absolute error was 0.41 eV (46% of the mean size) in rev-vdW-DF2, 0.50 (55%) in r²SCAN+rVV10, 0.35 (39%) in optB88-vdW and 0.16 (18%) in RPBE. On average rev-vdW-DF2 put the 7 from the gas 0.56 eV (77%) too low, the 5 splittings on the surface 0.29 eV (31%) too low and the 3 recombinations 0.28 eV (22%) too high. In rev-vdW-DF2, 29 differences between them of over 0.2 eV (0.87 on average) were 58% off, and 86% had the right sign. So rev-vdW-DF2 missed our pass mark (0.2 eV and 25%, with differences under 50% off and 85% right in sign). RPBE met it. Trends between faces are barely tested. No measured case had a halogen, a precursor or a large ligand, or was on Mo or a silicide.", "In all 26 whole reactions that were checked against tabulated enthalpies (of metal halides, carbonyls and RuO₄), all four methods put the way from the gaseous precursor to the film too far uphill, by a mean 1.6 to 1.9 eV a molecule (47% to 57% of the mean size). Their spread doesn't show this error, and how it's shared among the steps is unknown.", "A random 162 steps were searched again on PET-MAD alone, about three times as hard and from another seed. In rev-vdW-DF2 its top was over 0.1 eV lower (about 14% of a typical barrier) in 24, and that much higher in 11. Only 10 of the lower ones were converged saddles that lead to the products, and those were at most 0.5 eV lower.", "As a test of the program alone, VASP made r²SCAN+rVV10 single points on the same structures for 1099 steps of smaller fragments without spin. Its barriers differed from our DFT code's by a mean 0.004 eV (0.6% of their mean size), and by at most 0.03."], "outcome": "The top is a saddle that was converged on DFT's forces, with a negative curvature along its mode. DFT relaxations from its two sides gave the structures before and after it. Those could stop at 0.05 eV/Å, so either may be a shelf and no true minimum.", "top_above_the_reactants_eV": {"rev-vdW-DF2": 1.2, "r²SCAN+rVV10": 1.32, "optB88-vdW": 1.42, "RPBE": 1.98, "range": "0.78 eV, 53% of their mean size (0.22 eV without RPBE)"}, "reaction_energy_eV": {"rev-vdW-DF2": 0.96, "r²SCAN+rVV10": 1.29, "optB88-vdW": 0.96, "RPBE": 0.89, "range": "0.40 eV, 39% of their mean size (0.33 eV without RPBE)", "signs": "agree"}, "rates": {"about": "By transition-state theory, at kT/h over the highest in free energy of the top and the two sides, with no tunnelling, diffusion or count of equivalent paths. Where two fragments meet, a constant is per site, and is to be multiplied by both coverages. The adsorbate's atoms vibrate harmonically on a rigid slab, with imaginary modes and those under 50 cm⁻¹ raised to that, which understates the entropy of what is loosely bound.", "°C": [200, 300, 400], "forward": {"rev-vdW-DF2_zero_point_change_to_the_top_eV": -0.01, "rev-vdW-DF2_prefactor_over_the_top_at_300_°C_per_s": "5.6e+11", "log10_rate_constant_per_s": {"rev-vdW-DF2": [-0.9, 1.3, 2.9], "r²SCAN+rVV10": [-2.2, 0.3, 2.0], "optB88-vdW": [-3.2, -0.6, 1.3], "RPBE": [-9.2, -5.5, -2.9], "range": [8.3, 6.8, 5.8], "range_without_RPBE": [2.3, 1.9, 1.6]}}, "backward": {"rev-vdW-DF2_zero_point_change_to_the_top_eV": -0.02, "rev-vdW-DF2_prefactor_over_the_top_at_300_°C_per_s": "1.1e+11", "log10_rate_constant_per_s": {"rev-vdW-DF2": [8.6, 9.1, 9.4], "r²SCAN+rVV10": [10.8, 10.9, 10.9], "optB88-vdW": [6.4, 7.2, 7.8], "RPBE": [-0.4, 1.6, 3.0], "range": [11.2, 9.3, 7.9], "range_without_RPBE": [4.4, 3.7, 3.1]}}}, "in_rev-vdW-DF2": {"apart": {"WBr5*": "W to 2 Si and 1 W; Br to 1 Si (×4)", "SiCl3*": "Si to 1 Si", "WBr4*": "W to 3 Si and 1 W; Br to 1 Si (×2)", "SiBrCl3*": "no bond to the slab"}, "along_the_path": {"before": {"eV_against_the_top_on_the_structures_mesh": -0.13, "parting_W1–Br5_Å": 2.74, "forming_Br5–Si8_Å": 3.42, "bonded": "W to 4 Si and 1 W; Br to 1 Si and 1 W; Br to 1 Si (×3); Si to 2 Si and 1 W; Cl to 1 Si"}, "top": {"eV_against_the_top_on_the_structures_mesh": 0.0, "parting_W1–Br5_Å": 3.21, "forming_Br5–Si8_Å": 3.26, "bonded": "W to 4 Si and 1 W; Br to 1 Si and 1 W; Br to 1 Si (×3); Si to 2 Si and 1 W; Cl to 1 Si"}, "after": {"eV_against_the_top_on_the_structures_mesh": -2.05, "parting_W1–Br5_Å": 4.48, "forming_Br5–Si8_Å": 2.58, "bonded": "W to 5 Si and 2 W; Br to 1 Si (×4); Si to 1 Si and 1 W; Cl to 1 Si"}}, "at_the_top": {"bonds_to_the_slab_Å": {"W1–Si(s)": [2.47, 2.62, 2.86, 2.98], "W1–W(s)": [3.08], "Br3–Si(s)": [2.41], "Br3–W(s)": [2.93], "Br4–Si(s)": [2.4], "Br5–Si(s)": [2.33], "Br6–Si(s)": [2.49], "Si8–W(s)": [2.51], "Si8–Si(s)": [2.85, 2.9], "Cl10–Si(s)": [2.22]}, "own_bonds_Å": {"W1–Br2": 2.58, "W1–Br3": 2.8, "W1–Br4": 2.75, "W1–Br6": 2.73, "Cl7–Si8": 2.09, "Si8–Cl9": 2.09, "Si8–Cl10": 2.44}, "bader_charge_e": -2.08, "bader_charges_e": {"W1": 0.86, "Br2": -0.46, "Br3": -0.44, "Br4": -0.48, "Br5": -0.55, "Br6": -0.48, "Cl7": -0.72, "Si8": 1.59, "Cl9": -0.72, "Cl10": -0.69}, "work_function_eV": {"clean": 4.64, "with_it": 5.05}, "d_band_centre_of_the_bonded_atoms_when_clean_eV": -0.3, "largest_move_of_a_slab_atom_Å": 0.48, "wavenumbers_cm-1": "70i 41 43 45 51 58 81 84 84 93 99 109 111 116 121 125 131 132 152 158 161 172 173 185 189 197 229 290 476 506", "structure_Å": "W1 0.00 0.00 1.18; Br2 0.08 0.66 3.67; Br3 -1.78 2.12 1.61; Br4 1.09 -2.27 2.27; Br5 2.97 0.62 2.25; Br6 -2.22 -1.26 2.15; Cl7 3.58 3.90 2.58; Si8 5.09 2.97 1.49; Cl9 6.11 1.61 2.71; Cl10 6.64 4.72 2.18; Si(s) -0.61 0.33 -1.59; W(s) 1.85 -0.46 -1.24; Si(s) -2.18 -1.34 -0.34; Si(s) 1.01 1.88 -0.34; Si(s) 0.37 -2.13 -0.01; W(s) -1.38 2.83 -1.21; Si(s) -3.29 1.50 -0.17; Si(s) 3.65 0.90 0.04; W(s) 5.08 2.81 -1.01; Si(s) 6.51 4.91 -0.03"}}, "notes": ["SiBrCl3* is taken as it lands from the gas, with no full bond from its Si to the slab. A form with one may be much lower, and may be the one in which it lands on another face.", "Whatever has over nine atoms other than H is in a wider cell than the rest. Each energy is taken against its own cell's clean slab.", "Past the top further bonds part, to give WBr2* + SiBrCl2* + 2 Br* + Cl*, so the path doesn't end at the equation's products, and any backward rate follows only from detailed balance."], "doubts": ["Some of these results are doubtful; see the notes after them."], "notes_on_the_results": {"doubts": ["WBr4* moves distant atoms of the slab by up to 0.45 Å, so its energy may include a change of the face itself."]}, "run_times": ["a search for a fragment's poses with the learned potential PET-MAD (118 atoms): 1,142 s on 16 vCPUs (AMD EPYC).", "a search for a step's saddles with the learned potential PET-MAD (122 atoms): 5,921 s on 16 vCPUs (Intel Xeon).", "rev-vdW-DF2 search for a saddle and its ends in our DFT code, with the learned potential PET-MAD choosing the steps, 2 runs (122 atoms): 406 to 2,895 s each on 16 vCPUs (AMD EPYC).", "rev-vdW-DF2 relaxation of a slab in our DFT code (112 atoms): 51 s on 16 vCPUs (AMD EPYC).", "rev-vdW-DF2 single point on a slab in our DFT code, with a search for lower electronic states, 3 runs (112 to 122 atoms): 42 to 667 s each on 16 vCPUs (AMD EPYC, Intel Xeon).", "r²SCAN+rVV10 single point on a slab in our DFT code, with a search for lower electronic states, 2 runs (112 to 122 atoms): 187 to 202 s each on 16 vCPUs (AMD EPYC).", "optB88-vdW single point on a slab in our DFT code, with a search for lower electronic states, 2 runs (112 to 122 atoms): 75 to 87 s each on 16 vCPUs (AMD EPYC).", "RPBE single point on a slab in our DFT code, with a search for lower electronic states, 2 runs (112 to 122 atoms): 77 to 165 s each on 16 vCPUs (AMD EPYC, Intel Xeon).", "searches for saddles and their ends with a learned potential, and not DFT (122 atoms): 23 s on one shared H100.", "rev-vdW-DF2 force constants of an adsorbate by finite differences in our DFT code, 2 runs (122 atoms): 782 to 944 s each on 16 vCPUs (Intel Xeon)."]}